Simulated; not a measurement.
{"formula": "Rb2PbTh2Te6", "space_group": "C2/m", "property": "band gap", "method": {"name": "HSE06, without phonons or spin–orbit coupling, but for the values that name the coupling", "program": "dft", "known_error": "In our tests on 150 semiconductors to which it gave 1 to 4 eV, HSE06 missed the measured gap by 0.3 eV on average, and was up to about 1 eV too narrow in ionic ones."}, "notes": ["HSE06's band edges were sought on its k-mesh, at points where the ground state's bands lie at or near their edges, and where its own levels pointed to a narrower gap. So a place that symmetry doesn't fix is usually taken from those bands, and is only rough.", "The change that spin–orbit coupling makes to the gap is from HSE06 made self-consistent with it.", "In our tests on 16 gaps under 4 eV, HSE06 with the coupling was 0.2 eV narrower than measured on average, and it can be 1 eV narrower in an ionic crystal.", "Coordinates of k are in the reciprocal axes of the conventional cell."], "structure": {"cell": {"a": 7.936, "b": 13.784, "c": 8.891, "beta": 106.56}, "sites": [["Rb", "4g", 0, 0.1609, 0], ["Pb", "2c", 0, 0, 0.5], ["Th", "4h", 0, 0.3333, 0.5], ["Te", "4i", 0.2829, 0, 0.2924], ["Te", "8j", 0.2394, 0.1726, 0.7065]], "relaxed_in": "r²SCAN+rVV10", "starting_structure": "a calculated one from the Alexandria database"}, "values": {"band_gap_eV": 2.47, "gap_type": "indirect", "valence_top_at": "near k = (0, 0.4, 0)", "conduction_bottom_at": "zone-boundary point k = (0, 1, 0)", "least_direct_gap_eV": 2.68, "least_direct_gap_at": "near k = (0, 0.67, 0)", "band_gap_with_spin_orbit_eV": 2.34, "least_direct_gap_with_spin_orbit_eV": 2.54}, "ground_state": {"method": "r²SCAN+rVV10", "program": "dft", "energy_above_hull_meV_per_atom": 5, "band_gap_eV": 2.18, "band_gap_with_spin_orbit_eV": 2.07, "magnetic_order": "none"}, "notes_on_the_results": {"notes": ["At their nearest, the two edges' k-points lie 0.27 Å⁻¹ apart."]}, "run_times": {"this_property": ["HSE06 single point with band energies, 2 runs (11 atoms): 17 s (12 k-points, bands at 3 k-points) and 43 s (3×3×3 k-mesh, bands at 9 k-points) on 16 vCPUs (Intel Xeon).", "HSE06+SOC single point with band energies (11 atoms, 12 k-points, bands at 3 k-points): 85 s on 32 vCPUs (Intel Xeon).", "Together these used 61 vCPU-minutes."]}}